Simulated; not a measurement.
{"formula": "Sc4HfAu5", "space_group": "P4/mmm", "property": "plasma frequency and Fermi velocity", "method": {"name": "r²SCAN", "program": "The DFT code and BoltzTraP2 26.3.1", "known_error": "In our tests on 28 metals, its plasma frequencies missed the measured ones by 13% in the median and were mostly too high, most of all in the magnets Fe and FeSn, at 1.7 and 2.6 times the measured."}, "notes": ["BoltzTraP2 interpolated the bands from 275 irreducible k-points. The sums over the Fermi surface are at 300 K, without spin–orbit coupling. The plasma frequency is Drude's, unscreened. All electrons are taken to have one mean free path λ, which isn't calculated. Correlations that make electrons heavier are left out.", "These are the figures of the magnetic order that is given, and can change much with that order."], "caution": "The crystal's structure or ground state is in some doubt; see the notes after the results.", "values": {"plasma_frequency_eV": 5.34, "rms_fermi_velocity_1e5_m_per_s": 5.8, "resistivity_times_mean_free_path_1e-16_ohm_m2": 10.5, "lowest_plasma_frequency_eV": 5.16, "highest_plasma_frequency_eV": 5.42, "resistivity_times_mean_free_path_along_best_axis_1e-16_ohm_m2": 9.85, "resistivity_times_mean_free_path_along_worst_axis_1e-16_ohm_m2": 12.1, "spin_polarisation_of_current_percent": -9}, "structure": {"cell": {"a": 3.368, "c": 17.083}, "sites": [["Sc", "2g", 0, 0, 0.2013], ["Sc", "2g", 0, 0, 0.4004], ["Hf", "1a", 0, 0, 0], ["Au", "1d", 0.5, 0.5, 0.5], ["Au", "2h", 0.5, 0.5, 0.1008], ["Au", "2h", 0.5, 0.5, 0.3008]], "relaxed_in": "r²SCAN", "starting_structure": "a calculated one from the Alexandria database"}, "ground_state": {"method": "r²SCAN", "program": "dft", "energy_above_hull_meV_per_atom": 36, "magnetic_order": "ferromagnetic", "kind_of_order_is_decided_in_this_method": false}, "notes_on_the_results": {"notes": ["The plasma frequency is 5.42 eV in the ab plane and 5.16 along c, with a root mean square of 5.34.", "The resistivity times λ is 9.85 × 10⁻¹⁶ Ω m² in the ab plane and 12.1 along c, with a harmonic mean of 10.5.", "The mean plasma frequency is 3.61 eV for the majority spin and 3.93 eV for the minority spin, which add in squares. In these sums the two spins have 0.34 and 0.29 states per eV and atom, with root-mean-square velocities of 5.36 and 6.27 × 10⁵ m/s. With one relaxation time, the current's spin polarisation is 9%, in favour of the minority spin.", "The remaining notes are on the crystal's structure and ground state.", "The magnetic order is undecided, since the lowest states are too close to rank with confidence. DFT often gives a metal weak moments that the real one lacks, so this one's may not be real."]}, "run_times": {"this_property": ["r²SCAN single point with band energies, 5 runs (10 atoms, 484 k-points, spin-polarised): from 18 s (bands at 128 k-points) to 48 s (bands at 320 k-points) on 16 vCPUs (AMD EPYC), summing to 2.6 min.", "BoltzTraP2, band interpolation and Boltzmann transport, 3 runs (10 atoms, 18 bands): from 18 s (128 irreducible k-points) to 20 s (275 irreducible k-points) on 4 vCPUs (AMD EPYC), summing to 58 s.", "Together these used 46 vCPU-minutes."]}}